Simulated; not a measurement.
{"formula": "Hf2Zr3Zn3", "space_group": "Immm", "property": "electric field gradients and quadrupole couplings", "method": {"name": "r²SCAN", "program": "dft", "known_error": "In our tests on 74 crystals, 83 quadrupole couplings of various elements lay typically 10% from the measured ones, and within 25% four times in five, though small ones can be far off."}, "notes": ["The gradients are for atoms at rest. Vzz is the tensor's principal value of largest size. A coupling is the size of eQVzz/h, for the isotope's tabulated quadrupole moment Q (Stone, IAEA, INDC(NDS)-0833, 2021). A site's number counts its element's sites in the structure's order.", "Spin–orbit coupling is left out, which can move the gradients at and beside Hf. In our tests it moved some heavy elements' by next to nothing, and Bi's in Bi₂Se₃ by over half."], "caution": "Some of these results are doubtful; see the notes after them.", "structure": {"cell": {"a": 3.266, "b": 4.878, "c": 19.562}, "sites": [["Hf", "4i", 0, 0, 0.233], ["Zr", "2a", 0, 0, 0], ["Zr", "4j", 0.5, 0, 0.3765], ["Zn", "2c", 0.5, 0.5, 0], ["Zn", "4j", 0.5, 0, 0.1162]], "relaxed_in": "r²SCAN", "starting_structure": "a calculated one from the Alexandria database"}, "values": {"sites": {"Hf": {"Vzz_1e21_V_per_m2": -7.2, "asymmetry": 0.69, "isotope": "177Hf", "quadrupole_coupling_size_MHz": 587, "highest_NQR_line_MHz": 119}, "Zr1": {"Vzz_1e21_V_per_m2": -2.55, "asymmetry": 0.22, "isotope": "91Zr", "quadrupole_coupling_size_MHz": 10.9, "highest_NQR_line_MHz": 3.23}, "Zr2": {"Vzz_1e21_V_per_m2": -3.97, "asymmetry": 0.36, "isotope": "91Zr", "quadrupole_coupling_size_MHz": 16.9, "highest_NQR_line_MHz": 4.94}, "Zn1": {"Vzz_1e21_V_per_m2": 0.65, "asymmetry": 0.84, "Vzz_axis": "along a", "isotope": "67Zn", "quadrupole_coupling_size_MHz": 1.92, "highest_NQR_line_MHz": 0.522}, "Zn2": {"Vzz_1e21_V_per_m2": -0.19, "asymmetry": 0.43, "Vzz_axis": "along a", "isotope": "67Zn", "quadrupole_coupling_size_MHz": 0.575, "highest_NQR_line_MHz": 0.167}}}, "ground_state": {"method": "r²SCAN", "program": "dft", "energy_above_hull_meV_per_atom": 47, "magnetic_order": "none"}, "notes_on_the_results": {"notes": ["At Hf, Zr1 and Zr2, a coarser mesh of k-points may change the gradient by up to a quarter, or by 0.04 × 10²¹ V/m² where it is small.", "Where the asymmetry is near 1, Vzz's sign and axis say little."]}, "run_times": {"this_property": ["r²SCAN single point with electric field gradients, 2 runs (8 atoms): 24 s (1,280 k-points) and 34 s (2,592 k-points) on 16 vCPUs (AMD EPYC)."]}}